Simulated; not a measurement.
{"material": "amorphous Be₀.₈Ti₀.₂O₁.₂ on 4H-SiC", "family": "amorphous insulators on GaN and silicon carbide", "design": {"channel": "4H-SiC", "host": "Be", "guest": "Ti", "share": 0.2, "nitrogen": 0}, "what": "one cell of amorphous Be₀.₈Ti₀.₂O₁.₂", "formula": "Be48Ti12O72", "method": "Quenched from the melt with the learned potential PET-MAD, which also gave the vibrations, and relaxed with its cell in r²SCAN (our DFT code). The gap with vibrations is from one snapshot, so its difference from the gap at rest is noisy. A gap is at Γ. It passes over one filled level for every 20 anions, and up to as many empty ones that are spread over fewer than ten atoms. The optical permittivity is from r²SCAN in VASP.", "check_against_measurements": {"summary": "Barriers for holes were compared with 18 photoemission values from three groups, mostly of simple oxides on GaN. A change of insulator within one group's values was 0.63 eV off, against 1.03 eV for predicting no change, but among the metal oxides alone it was hardly better than predicting no change. Barriers for electrons failed the same check (1.6 eV off, no better than no change), and oxynitrides, the interface's own dipole and the other properties are unchecked.", "properties": {"barrier for holes": {"bar": "missed, with an error in a change of 0.63 eV, where 0.5 was allowed and predicting no change gives 1.03", "least_change_taken_as_resolved": "0.65 eV"}}, "failed": {"barrier for electrons": "an error in a change of 1.63 eV, against a bar of 0.50 and 1.60 for predicting no change"}}, "known_limit": "Against 12 measured cases on GaN and SiC, ten of this method's conduction edges were within about 0.8 eV, as often high as low. MgO's was about 3 eV too low, and that of an oxide of Al and Ti 1.5 eV too high. So a change in the barrier for electrons between insulators was no better than predicting none.", "caveats": ["By our own rule, a cell is partly crystallised if its cations' strongest Bragg peak is over half a perfect crystal's. Glassy ones have 0.15 to 0.4 of it, and some lie between.", "The hybrid's gaps of these glasses can miss those of real films by about 2 eV either way. Silica's is 9.9 eV against a measured 8.9 (Afanas'ev and Stesmans, 2000), and MgO's barriers on GaN are 2.3 eV for holes and 0.1 for electrons, against a measured 1.2 and 2.8 (Supardan and colleagues, 2019)."], "quench_ps": 15.0, "partly_crystallised": false, "density_g_cm3": 2.624, "optical_permittivity_zz": 3.097, "gap_ev": {"r2scan": 3.897, "hse06": 5.239, "dielectric_dependent_pbe0": 6.794, "dielectric_dependent_pbe0_with_vibrations": 6.357}, "cations": {"Be": {"anions_around": 3.5, "median_bond_angstrom": 1.59}, "Ti": {"anions_around": 5.167, "median_bond_angstrom": 1.899}}, "largest_force_left_ev_angstrom": 0.047, "structure_from_learned_potential": {"lattice_angstrom": [[11.147, 0.0, 0.0], [0.0, 11.147, 0.0], [0.0, 0.0, 11.147]], "sites_fractional": [["Be", 0.8625, 0.7769, 0.4991], ["O", 0.9155, 0.8588, 0.0543], ["Be", 0.4313, 0.3293, 0.0414], ["O", 0.8217, 0.1907, 0.4734], ["O", 0.5053, 0.9819, 0.0616], ["O", 0.2443, 0.0966, 0.0962], ["Be", 0.1654, 0.0618, 0.4817], ["O", 0.3793, 0.5451, 0.2259], ["O", 0.9653, 0.2423, 0.6887], ["Be", 0.1089, 0.8459, 0.574], ["Ti", 0.5609, 0.7996, 0.9994], ["O", 0.488, 0.4621, 0.0399], ["Be", 0.8667, 0.7341, 0.2815], ["Be", 0.9379, 0.7847, 0.722], ["Be", 0.3868, 0.9361, 0.8144], ["Be", 0.4386, 0.4064, 0.4971], ["Be", 0.2315, 0.2312, 0.132], ["O", 0.3343, 0.7471, 0.5616], ["O", 0.5213, 0.7221, 0.1503], ["Ti", 0.1561, 0.046, 0.2356], ["O", 0.978, 0.6469, 0.269], ["Be", 0.3279, 0.6536, 0.4627], ["Be", 0.3577, 0.7242, 0.8888], ["Be", 0.5515, 0.6367, 0.5026], ["Be", 0.3328, 0.89, 0.5425], ["O", 0.8992, 0.2336, 0.0407], ["O", 0.3414, 0.6631, 0.0099], ["Be", 0.6844, 0.4297, 0.5507], ["O", 0.2284, 0.6641, 0.3659], ["O", 0.4938, 0.1342, 0.2925], ["O", 0.0214, 0.3113, 0.4454], ["Be", 0.3923, 0.0769, 0.3902], ["O", 0.7908, 0.4243, 0.4418], ["O", 0.9415, 0.6364, 0.026], ["Ti", 0.5893, 0.0374, 0.1926], ["O", 0.73, 0.4356, 0.101], ["O", 0.8996, 0.2454, 0.2795], ["O", 0.7661, 0.5694, 0.7732], ["O", 0.3215, 0.3656, 0.5606], ["Be", 0.9924, 0.7671, 0.9787], ["Be", 0.8701, 0.3824, 0.0515], ["Be", 0.9813, 0.1162, 0.9771], ["Ti", 0.9051, 0.5875, 0.8738], ["O", 0.9717, 0.4864, 0.615], ["O", 0.1054, 0.1312, 0.8985], ["Ti", 0.7741, 0.0487, 0.5503], ["Be", 0.4247, 0.5945, 0.101], ["Be", 0.9552, 0.1846, 0.4002], ["O", 0.9004, 0.7831, 0.8559], ["O", 0.1965, 0.4385, 0.2931], ["O", 0.9299, 0.8694, 0.2793], ["O", 0.8479, 0.7353, 0.6296], ["O", 0.2718, 0.718, 0.7875], ["O", 0.6176, 0.004, 0.5231], ["Ti", 0.0981, 0.7507, 0.3139], ["Be", 0.4774, 0.5128, 0.3294], ["Be", 0.2743, 0.6759, 0.6606], ["O", 0.704, 0.1729, 0.9049], ["O", 0.1616, 0.8865, 0.234], ["O", 0.4045, 0.9587, 0.6796], ["O", 0.1085, 0.2393, 0.1981], ["Ti", 0.4958, 0.0752, 0.6162], ["O", 0.0334, 0.0604, 0.3974], ["Be", 0.0115, 0.5832, 0.1426], ["O", 0.1849, 0.162, 0.5939], ["Be", 0.207, 0.6917, 0.0391], ["Be", 0.7818, 0.2889, 0.359], ["Be", 0.4354, 0.0826, 0.9867], ["O", 0.0014, 0.0578, 0.1347], ["Be", 0.7773, 0.1522, 0.0208], ["Ti", 0.9105, 0.3513, 0.5707], ["O", 0.878, 0.0392, 0.9185], ["O", 0.6108, 0.6465, 0.9506], ["Be", 0.675, 0.4327, 0.2296], ["O", 0.6717, 0.5787, 0.5534], ["O", 0.1279, 0.7709, 0.9554], ["O", 0.7239, 0.0935, 0.1365], ["O", 0.479, 0.2181, 0.9736], ["O", 0.5506, 0.1895, 0.7256], ["O", 0.439, 0.5605, 0.4635], ["O", 0.6604, 0.3088, 0.2906], ["O", 0.7966, 0.6961, 0.3989], ["Be", 0.2427, 0.4287, 0.6483], ["O", 0.9736, 0.4418, 0.151], ["Be", 0.9628, 0.9323, 0.4014], ["Be", 0.9545, 0.1906, 0.1639], ["Be", 0.5481, 0.8993, 0.4275], ["Be", 0.9465, 0.9351, 0.1615], ["O", 0.7518, 0.359, 0.6622], ["O", 0.2, 0.9376, 0.5352], ["O", 0.62, 0.3827, 0.8394], ["O", 0.3372, 0.0348, 0.8965], ["O", 0.7625, 0.7276, 0.1834], ["Be", 0.7951, 0.7931, 0.0729], ["Be", 0.2975, 0.2337, 0.5522], ["O", 0.624, 0.5485, 0.3069], ["Be", 0.5323, 0.2673, 0.3177], ["O", 0.2519, 0.0962, 0.3588], ["O", 0.4412, 0.3707, 0.3457], ["Be", 0.8504, 0.9018, 0.9295], ["O", 0.4188, 0.9467, 0.4417], ["O", 0.2051, 0.5598, 0.6284], ["O", 0.563, 0.7559, 0.437], ["Be", 0.2206, 0.076, 0.9566], ["Be", 0.5835, 0.232, 0.8721], ["O", 0.1826, 0.3537, 0.7507], ["O", 0.0298, 0.8012, 0.4625], ["Be", 0.745, 0.5648, 0.4215], ["O", 0.3301, 0.3208, 0.1333], ["O", 0.0722, 0.8069, 0.7004], ["Be", 0.7605, 0.6336, 0.6528], ["O", 0.617, 0.9068, 0.2917], ["O", 0.7112, 0.8593, 0.9826], ["Ti", 0.6269, 0.7328, 0.2786], ["Be", 0.0764, 0.5483, 0.6783], ["Ti", 0.6327, 0.4872, 0.9719], ["Be", 0.1358, 0.7389, 0.8156], ["Ti", 0.1132, 0.2135, 0.7384], ["O", 0.8532, 0.4318, 0.9113], ["Ti", 0.0497, 0.3689, 0.2818], ["O", 0.7836, 0.0469, 0.7046], ["Be", 0.7584, 0.4237, 0.79], ["O", 0.4545, 0.827, 0.877], ["O", 0.1546, 0.6302, 0.1506], ["Be", 0.3328, 0.4015, 0.2494], ["Be", 0.2382, 0.5737, 0.2531], ["O", 0.5593, 0.3712, 0.561], ["O", 0.4099, 0.1624, 0.5119], ["O", 0.8509, 0.9227, 0.4883], ["Be", 0.7871, 0.097, 0.8297], ["O", 0.0495, 0.601, 0.8032], ["Be", 0.6046, 0.3151, 0.6801]]}, "structure_after_r2scan": {"lattice_angstrom": [[11.164, 0.069, -0.246], [0.069, 10.942, 0.005], [-0.246, 0.005, 11.192]], "sites_fractional": [["Be", 0.8685, 0.7768, 0.4958], ["O", 0.9231, 0.8721, 0.0486], ["Be", 0.427, 0.3241, 0.0476], ["O", 0.8228, 0.186, 0.463], ["O", 0.5075, 0.9716, 0.0597], ["O", 0.24, 0.0922, 0.0929], ["Be", 0.1688, 0.0668, 0.4809], ["O", 0.3772, 0.5437, 0.2239], ["O", 0.9733, 0.2294, 0.676], ["Be", 0.1098, 0.8524, 0.575], ["Ti", 0.5801, 0.7976, 0.0058], ["O", 0.4914, 0.453, 0.0432], ["Be", 0.8653, 0.7321, 0.2809], ["Be", 0.9428, 0.7862, 0.7204], ["Be", 0.3794, 0.9116, 0.8083], ["Be", 0.444, 0.4059, 0.5004], ["Be", 0.2263, 0.2303, 0.127], ["O", 0.339, 0.7445, 0.5627], ["O", 0.5218, 0.7113, 0.1451], ["Ti", 0.156, 0.0463, 0.2368], ["O", 0.9789, 0.6432, 0.2704], ["Be", 0.3331, 0.6508, 0.4627], ["Be", 0.3649, 0.728, 0.8963], ["Be", 0.5569, 0.6365, 0.4987], ["Be", 0.3292, 0.8807, 0.5153], ["O", 0.8954, 0.2266, 0.0314], ["O", 0.335, 0.6503, 0.001], ["Be", 0.6923, 0.4236, 0.5585], ["O", 0.23, 0.6617, 0.3668], ["O", 0.4858, 0.1302, 0.2902], ["O", 0.0253, 0.3122, 0.4393], ["Be", 0.3914, 0.0745, 0.3923], ["O", 0.7956, 0.4222, 0.4398], ["O", 0.925, 0.6561, 0.034], ["Ti", 0.5857, 0.0402, 0.1912], ["O", 0.7303, 0.4175, 0.1113], ["O", 0.899, 0.2496, 0.2725], ["O", 0.7684, 0.5819, 0.7659], ["O", 0.3333, 0.3659, 0.5728], ["Be", 0.9967, 0.7772, 0.9735], ["Be", 0.8632, 0.3847, 0.0563], ["Be", 0.9637, 0.1326, 0.9368], ["Ti", 0.8956, 0.5909, 0.878], ["O", 0.0014, 0.4874, 0.6161], ["O", 0.0988, 0.1318, 0.8908], ["Ti", 0.7636, 0.0528, 0.5399], ["Be", 0.4257, 0.5865, 0.0986], ["Be", 0.9568, 0.1859, 0.3965], ["O", 0.9077, 0.7842, 0.8513], ["O", 0.197, 0.4386, 0.2917], ["O", 0.9271, 0.8675, 0.2834], ["O", 0.8555, 0.7371, 0.6248], ["O", 0.2873, 0.7799, 0.7872], ["O", 0.6148, 0.0069, 0.4963], ["Ti", 0.0957, 0.7511, 0.3191], ["Be", 0.4768, 0.5107, 0.3291], ["Be", 0.285, 0.6931, 0.6736], ["O", 0.6869, 0.174, 0.9111], ["O", 0.1623, 0.8833, 0.242], ["O", 0.4432, 0.9605, 0.6956], ["O", 0.106, 0.2423, 0.191], ["Ti", 0.5228, 0.0776, 0.6337], ["O", 0.0352, 0.0613, 0.4043], ["Be", 0.0077, 0.5873, 0.1411], ["O", 0.1981, 0.1627, 0.5979], ["Be", 0.2049, 0.6854, 0.0326], ["Be", 0.7832, 0.2865, 0.3568], ["Be", 0.4199, 0.065, 0.9893], ["O", 0.0001, 0.0558, 0.1605], ["Be", 0.7629, 0.1646, 0.0295], ["Ti", 0.9217, 0.3632, 0.5686], ["O", 0.8716, 0.0407, 0.8792], ["O", 0.6351, 0.6343, 0.9651], ["Be", 0.6691, 0.4232, 0.232], ["O", 0.6772, 0.5775, 0.5486], ["O", 0.1313, 0.7783, 0.9506], ["O", 0.7212, 0.0957, 0.1384], ["O", 0.4635, 0.2047, 0.9819], ["O", 0.5125, 0.2076, 0.7448], ["O", 0.4436, 0.559, 0.4633], ["O", 0.6547, 0.2999, 0.2961], ["O", 0.798, 0.6938, 0.3956], ["Be", 0.2604, 0.4336, 0.6603], ["O", 0.9711, 0.4447, 0.1434], ["Be", 0.962, 0.9368, 0.4045], ["Be", 0.9577, 0.1907, 0.1601], ["Be", 0.5433, 0.8976, 0.4149], ["Be", 0.9399, 0.9356, 0.1666], ["O", 0.7801, 0.3734, 0.6622], ["O", 0.2054, 0.9378, 0.5353], ["O", 0.6122, 0.4045, 0.8194], ["O", 0.3231, 0.012, 0.8963], ["O", 0.7618, 0.7339, 0.1778], ["Be", 0.8211, 0.7673, 0.0613], ["Be", 0.3141, 0.2286, 0.5602], ["O", 0.6227, 0.5425, 0.3061], ["Be", 0.5278, 0.2614, 0.3229], ["O", 0.2498, 0.1049, 0.3637], ["O", 0.4391, 0.3673, 0.3514], ["Be", 0.8497, 0.906, 0.9221], ["O", 0.41, 0.9339, 0.4212], ["O", 0.2283, 0.5681, 0.6789], ["O", 0.5655, 0.7539, 0.4287], ["Be", 0.2113, 0.0663, 0.9547], ["Be", 0.5561, 0.2097, 0.8807], ["O", 0.1729, 0.3663, 0.7459], ["O", 0.0306, 0.8002, 0.4672], ["Be", 0.7448, 0.5605, 0.4198], ["O", 0.3254, 0.3197, 0.1336], ["O", 0.0732, 0.8245, 0.7035], ["Be", 0.7653, 0.6389, 0.6447], ["O", 0.6146, 0.9043, 0.2828], ["O", 0.7246, 0.8524, 0.9709], ["Ti", 0.6306, 0.7289, 0.2736], ["Be", 0.1008, 0.5097, 0.7216], ["Ti", 0.6385, 0.4755, 0.9743], ["Be", 0.1535, 0.7977, 0.8172], ["Ti", 0.1195, 0.2118, 0.7319], ["O", 0.8263, 0.4383, 0.9211], ["Ti", 0.0489, 0.3714, 0.2797], ["O", 0.7094, 0.0751, 0.6921], ["Be", 0.7509, 0.4365, 0.7827], ["O", 0.4733, 0.8127, 0.8839], ["O", 0.1504, 0.631, 0.144], ["Be", 0.33, 0.3989, 0.2502], ["Be", 0.2373, 0.5748, 0.2486], ["O", 0.5656, 0.3692, 0.5708], ["O", 0.421, 0.1506, 0.5189], ["O", 0.8541, 0.9275, 0.4936], ["Be", 0.7574, 0.1012, 0.8206], ["O", 0.0388, 0.5621, 0.8326], ["Be", 0.5618, 0.3335, 0.7036]]}, "run_times": ["r²SCAN and HSE06 on the channel's crystal in our DFT code (8 atoms): 8 s on 16 vCPUs (Intel Xeon).", "melt, quench and vibrations of the glass with PET-MAD, 6 runs (132 atoms): 2,782 to 10,249 s each on 4 vCPUs (AMD EPYC).", "r²SCAN relaxation of the glass in our DFT code, 6 runs (132 atoms): 163 to 365 s each on 16 vCPUs (AMD EPYC, Intel Xeon).", "levels of the glass in our DFT code, once with HSE06 and twice with dielectric-dependent PBE0, 6 runs (132 atoms): 193 to 381 s each on 16 vCPUs (AMD EPYC).", "melt and quench of the insulator on the channel with PET-MAD, 10 runs (301 atoms): 972 to 2,276 s each on 16 vCPUs (AMD EPYC).", "r²SCAN relaxation of the stack in our DFT code, 10 runs (397 atoms): 148 to 316 s each on 16 vCPUs (AMD EPYC, Intel Xeon)."]}